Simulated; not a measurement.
{"formula": "NaCl", "space_group": "Fm-3m", "property": "the volume at which its energy is least, and the bulk modulus", "method": {"name": "AFQMC on the volume, starting from the crystal as relaxed in r²SCAN", "program": "Our DFT code; VASP 6.6.1", "by_quantity": ["bulk modulus: AFQMC, under hydrostatic pressure; in a supercell of 8 atoms, carried to the infinite crystal by the RPA", "volume: AFQMC; in a supercell of 8 atoms, carried to the infinite crystal by the RPA"], "in_general": "Auxiliary-field quantum Monte Carlo (AFQMC), without a constraint, in a supercell of up to 168 electrons, carried to the infinite crystal by Hartree–Fock and the random-phase approximation (RPA). It takes three volumes, without vibrations. For twelve simple crystals its volumes lay 0.9% above the measurements in Goldzak et al. (2022) on average, and r²SCAN's 1.2%. Its bulk moduli missed by 2% (at most 8%), and r²SCAN's by 3%. Our DFT code does the random walk, with harder atomic datasets than a ground state's, at their own cutoff. VASP gives Hartree–Fock and the RPA. Our own scripts choose the supercells, extrapolate in the basis and the k-mesh, and add the parts.", "caveats": ["Our DFT code calculated the energy by auxiliary-field quantum Monte Carlo (AFQMC) at 19.93, 22.02 and 24.34 Å³ per atom, in a supercell of 8 atoms at one k-point, with a basis made from PBEsol's orbitals. VASP carried it to the infinite crystal by the random-phase approximation (RPA) on Hartree–Fock orbitals.", "The errors are judged from the walk's noise, and from our tests on other crystals against measurements and in larger supercells."]}, "notes": ["Our DFT code calculated the energy by auxiliary-field quantum Monte Carlo (AFQMC) at 19.93, 22.02 and 24.34 Å³ per atom, in a supercell of 8 atoms at one k-point, with a basis made from PBEsol's orbitals. VASP carried it to the infinite crystal by the random-phase approximation (RPA) on Hartree–Fock orbitals.", "The errors are judged from the walk's noise, and from our tests on other crystals against measurements and in larger supercells. The curve's shape is r²SCAN's: the volume takes only its slope from AFQMC, and the bulk modulus its curvature too."], "structure": {"cell": {"a": 5.606}, "sites": [["Na", "4a", 0, 0, 0], ["Cl", "4b", 0.5, 0.5, 0.5]], "relaxed_in": "r²SCAN", "starting_structure": "a measured one from the Crystallography Open Database"}, "values": {"volume_by_AFQMC_in_Å³_per_atom": 21.75, "correction_by_AFQMC_to_the_volume_in_%": -1.2, "bulk_modulus_by_AFQMC_in_GPa": 29}, "notes_on_the_results": {"notes": ["Volume by AFQMC: 21.75 ± 0.29 Å³ per atom, with the atoms at rest, which is 1.2% smaller than r²SCAN's 22.02. That makes a = 5.583 ± 0.025 Å. The difference is no more than the error, so it doesn't settle which volume is the larger.", "Bulk modulus by AFQMC: 29 ± 3 GPa, at that volume. On the same path r²SCAN gives 28 GPa, at its own volume.", "From the smallest volume to the largest, AFQMC's energy changes by 6 meV per atom, and r²SCAN's by −4. Of AFQMC's, Hartree–Fock gives −71, the RPA's correlation 69 and the walk 8.", "Found in the same way, and set against r²SCAN's, the volume with Hartree–Fock alone is far over 5% larger, and with the RPA on Hartree–Fock orbitals it is about the same."], "on_the_method": {"uncertainty_of_the_calculation": {"bulk modulus": "3.0 GPa", "volume": "0.29 Å³ per atom"}}}, "run_times": {"this_calculation": ["Our DFT code, PBEsol ground state (2 atoms, 80 k-points): 1 s on 4 vCPUs (Intel Xeon).", "Our DFT code, r²SCAN relaxation in a fixed cell, 3 runs (2 atoms, 1,024 k-points, 1 step): 2 to 5 s each on 4 vCPUs (Intel Xeon), summing to 9 s.", "Our DFT code, free-projection AFQMC energy with its PBEsol orbitals, 3 runs (8 atoms, 1 k-point, 56 correlated electrons, 182 orbitals): from 4.0 min to 15 min (both of those: statistical error of 0.7 meV per atom) on 32 vCPUs (Intel Xeon), summing to 27 min."]}}